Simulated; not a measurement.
{"material": "Au₈Al₃ with Zn on 16 of 32 Au sites and Sb on 2 of 12 Al sites", "family": "alloyed compounds of solder joints and wire bonds", "design": {"compound": "Au8Al3", "pad_additive": "Zn", "pad_percent": 50, "solder_additive": "Sb", "solder_percent": 20}, "formula": "Au8Zn8Al5Sb", "started_from": "a structure of the plain compound from a list of calculated crystals, which a learned potential may have relaxed", "space_group_of_that_start": "R-3c", "method": "r²SCAN, at 0 K, with the cell and atoms relaxed and without spin–orbit coupling", "check_against_measurements": {"summary": "For plain compounds the change of volume passed its check against diffraction, where differences between two missed by 1.6 percentage points (root mean square, 106 crystals), or 2.1 for those of Fe and Co (19). So did an additive's effect on it in alloys without Fe or Co, missing by 0.8 in 10 series. The heat was compared with calorimetry on 52 crystals, and on 11 additions, whose effects it missed by 3.7 kJ for each mole of atoms, against a bar of 2.5, and the energy above rivals is unchecked.", "properties": {"change of volume": {"bar": "missed, with an error in an additive's effect of 1.01 percentage points in alloys with Fe or Co, the only ones that missed, against a bar of 1 and 1.7 for predicting no change", "least_change_taken_as_resolved": "2.2 percentage points"}, "heat of reaction": {"bar": "missed, with an error in a change of 11 kJ for each mole of atoms, against a bar of 8 and 27 for predicting no change", "least_change_taken_as_resolved": "11.1 kJ/mol of atoms"}}}, "warnings": "The compound is in the lowest of the ordered structures that were tried, which isn't always the one that is known, and it may form only when hot or under pressure. Most measured compounds of Cu, Ni, Fe and Co give out more heat than is calculated, so a positive heat needn't mean that one doesn't form. The rivals are the elements and a list of binary compounds, calculated in the same way, with no solid solutions or ternary compounds. Phonons aren't tested.", "volume_change_on_forming_from_the_solid_elements_percent": 4.63, "heat_of_formation_kJ_per_mole_of_atoms": -18.46, "energy_above_its_rivals_kJ_per_mole_of_atoms": 9.62, "rivals_lowest_mixture_by_shares_of_the_atoms": {"AuAl2": 0.341, "AuZn": 0.432, "AuZn3": 0.136, "ZnSb": 0.091}, "largest_move_of_an_atom_on_relaxing_angstrom": 1.63, "largest_strain_of_the_cells_shape_percent": 9.6, "passes_the_test_of_stability": false, "test_of_stability": "On relaxing, no atom moves by over 0.6 Å and the cell's shape strains by at most 12%. The crystal also lies at most 5 kJ for each mole of atoms above its rivals, or, if the compound without additives already lies above its own rivals, at most 5 kJ more than that.", "volume_cubic_angstrom_per_atom": 17.45, "density_g_per_cm3": 10.188, "structure_before_relaxing": {"cell_angstrom": [[7.8542, 0.0, 0.0], [3.9271, 6.802, 0.0], [3.9271, 2.2673, 14.3174]], "symbols": ["Al", "Sb", "Al", "Al", "Sb", "Al", "Al", "Al", "Al", "Al", "Al", "Al", "Zn", "Au", "Zn", "Au", "Au", "Zn", "Au", "Au", "Au", "Zn", "Zn", "Au", "Au", "Au", "Au", "Au", "Zn", "Au", "Au", "Au", "Au", "Zn", "Zn", "Zn", "Zn", "Zn", "Au", "Zn", "Zn", "Zn", "Zn", "Zn"], "fractional_positions": [[0.5, 0.5, 0.5], [0.0, -0.0, 0.0], [0.65627, 0.65627, 0.0312], [0.84373, 0.84373, 0.4688], [0.34373, 0.34373, 0.9688], [0.15627, 0.15627, 0.5312], [0.25, 0.93373, 0.25], [0.93373, 0.56627, 0.25], [0.56627, 0.25, 0.25], [0.75, 0.06627, 0.75], [0.06627, 0.43373, 0.75], [0.43373, 0.75, 0.75], [0.71751, 0.71751, 0.84747], [0.78249, 0.78249, 0.65253], [0.28249, 0.28249, 0.15253], [0.21751, 0.21751, 0.34747], [0.43714, 0.43714, 0.68857], [0.06286, 0.06286, 0.81143], [0.56286, 0.56286, 0.31143], [0.93714, 0.93714, 0.18857], [0.5038, 0.79609, 0.55118], [0.79609, 0.14893, 0.55118], [0.14893, 0.50379, 0.55118], [0.9962, 0.35107, 0.94882], [0.35107, 0.70391, 0.94882], [0.70391, 0.9962, 0.94882], [0.49621, 0.20391, 0.44882], [0.20391, 0.85107, 0.44882], [0.85107, 0.4962, 0.44882], [0.00379, 0.64893, 0.05118], [0.64893, 0.29609, 0.05118], [0.29609, 0.00379, 0.05118], [0.85277, 0.37499, 0.65713], [0.37499, 0.1151, 0.65713], [0.1151, 0.85277, 0.65713], [0.64723, 0.3849, 0.84287], [0.3849, 0.12501, 0.84287], [0.12501, 0.64723, 0.84287], [0.14723, 0.62501, 0.34287], [0.62501, 0.8849, 0.34287], [0.8849, 0.14723, 0.34287], [0.35277, 0.6151, 0.15713], [0.6151, 0.87499, 0.15713], [0.87499, 0.35277, 0.15713]]}, "structure_after_relaxing": {"cell_angstrom": [[7.6406, -0.1584, 0.6068], [3.7013, 6.7341, 0.066], [4.7556, 1.8208, 15.0683]], "symbols": ["Al", "Sb", "Al", "Al", "Sb", "Al", "Al", "Al", "Al", "Al", "Al", "Al", "Zn", "Au", "Zn", "Au", "Au", "Zn", "Au", "Au", "Au", "Zn", "Zn", "Au", "Au", "Au", "Au", "Au", "Zn", "Au", "Au", "Au", "Au", "Zn", "Zn", "Zn", "Zn", "Zn", "Au", "Zn", "Zn", "Zn", "Zn", "Zn"], "fractional_positions": [[0.47459, 0.5571, 0.46248], [-0.08209, -0.0032, -0.02307], [0.72454, 0.65565, 0.04194], [0.82624, 0.87253, 0.45312], [0.26138, 0.35696, 0.96067], [0.16442, 0.14633, 0.51132], [0.21352, 1.01908, 0.27457], [0.925, 0.65781, 0.26435], [0.51206, 0.37277, 0.27604], [0.79291, -0.00478, 0.73604], [0.11988, 0.32865, 0.74275], [0.5459, 0.6165, 0.6992], [0.62924, 0.68711, 0.8735], [0.8595, 0.67379, 0.68878], [0.31827, 0.31865, 0.15395], [0.16761, 0.31689, 0.33903], [0.48725, 0.30265, 0.70127], [0.17991, -0.04297, 0.72085], [0.55994, 0.68602, 0.29117], [0.83729, 1.04873, 0.28073], [0.48867, 0.81052, 0.53765], [0.78751, 0.17763, 0.54033], [0.12605, 0.48744, 0.53654], [0.93107, 0.37171, 0.91453], [0.29776, 0.70931, 0.86228], [0.62833, 0.99516, 0.91134], [0.49812, 0.20789, 0.47931], [0.11193, 0.84099, 0.5077], [0.84108, 0.50161, 0.47933], [0.02381, 0.63356, 0.09642], [0.67801, 0.32947, 0.10472], [0.40712, -0.03011, 0.10606], [0.89959, 0.28673, 0.66565], [0.53924, -0.01512, 0.64759], [0.22949, 0.64607, 0.65518], [0.66853, 0.34178, 0.84809], [0.32662, 0.04476, 0.8491], [-0.0019, 0.69026, 0.8331], [0.16614, 0.69455, 0.32778], [0.49373, 0.99435, 0.36089], [0.81455, 0.33268, 0.351], [0.32354, 0.66886, 0.12979], [0.68874, 0.96649, 0.16839], [1.01497, 0.24653, 0.13862]]}, "additives_sites": "One ordered arrangement, the lowest that the learned potential PET-MAD found on relaxing candidates. It also gave the starting volume.", "run_times": ["search of arrangements with the learned potential PET-MAD (44 atoms): 1,508 s on 16 vCPUs (AMD EPYC).", "r²SCAN relaxation of the cell (44 atoms): 3,074 s on 16 vCPUs (AMD EPYC).", "r²SCAN relaxation of the cell, 3 runs (44 atoms): 3,533 to 5,195 s each on 60 vCPUs (AMD EPYC).", "r²SCAN bands in the DFT code (44 atoms): 175 s on 60 vCPUs (AMD EPYC)."]}